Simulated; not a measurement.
{"formula": "Na2Np2HfS6", "space_group": "C2/m", "property": "relaxed structure and formation energy", "method": {"name": "r²SCAN", "program": "dft", "known_error": "On compounds of Pa to Cm in our tests, with or without rVV10, it missed over 50 measured formation enthalpies by 0.07 to 0.08 eV per atom and 147 volumes by 2.2% on average."}, "notes": ["A learned potential took the relaxation's first steps, and DFT finished it. No distortion of lower symmetry was looked for, except any that an order of spins or orbitals brings, so the crystal may be unstable against one.", "The values with spin–orbit coupling rest on a further run, with no atom moved and the spins started along c. All the others leave it out. With Pa to Cm we haven't tested the coupling's effect on the formation energy against measurement, and it can differ much between functionals and between programs.", "The hull is built from a list of measured and predicted phases of these elements, in the same method. Most of those were relaxed by a learned potential and then loosely by DFT, which in a few left the potential's cell as it was.", "In our tests the cohesive energies of 22 transition metals missed by 0.4 eV per atom on average, and a compound carries its elements' errors in proportion.", "In our tests the cohesive energies of Th to Cm missed by up to 1 eV per atom.", "A label such as S1 counts that element's sites, in the structure's order.", "The formation energy is relative to bcc Na, α-Np, hcp Hf and orthorhombic S₈.", "Our list of phases has no other structure of this formula, so none was compared.", "A partly filled 5f shell has several states in r²SCAN, and a calculation can end in one that is up to 0.1 eV per atom above the lowest, with another gap and another ranking of the magnetic orders.", "The moments on neptunium are the spins alone, without the orbital moment, which opposes the spin and is usually as large or larger. The real moments on neptunium, and their order, may be quite different, or they may vanish.", "Neptunium has no stable isotope, so this crystal is radioactive.", "With spin–orbit coupling a gap in r²SCAN is usually too narrow, so it needn't be nearer the real one than the gap without.", "r²SCAN can choose the wrong magnetic order, or give one to a crystal that really has none."], "structure": {"cell": {"a": 6.944, "b": 11.815, "c": 7.015, "beta": 108.91}, "sites": [["Na", "4g", 0, 0.1685, 0], ["Np", "4h", 0, 0.3351, 0.5], ["Hf", "2c", 0, 0, 0.5], ["S", "4i", 0.2294, 0, 0.2791], ["S", "8j", 0.2267, 0.1563, 0.7204]], "relaxed_in": "r²SCAN", "before_relaxation": {"source": "a calculated one from the Alexandria database", "space_group": "C2/m", "cell": {"a": 6.787, "b": 11.617, "c": 7.113, "beta": 108.24}, "sites": [["Na", "4g", 0, 0.1681, 0], ["Np", "4h", 0, 0.3348, 0.5], ["Hf", "2c", 0, 0, 0.5], ["S", "4i", 0.2382, 0, 0.2809], ["S", "8j", 0.2295, 0.1591, 0.7179]]}}, "values": {"formation_energy_eV_per_atom": -1.887, "energy_above_hull_meV_per_atom": 43, "cohesive_energy_eV_per_atom": 5.07, "band_gap_eV": 0.57, "gap_is_direct": false, "least_direct_gap_eV": 0.8, "density_g_per_cm3": 5.43, "volume_Å3_per_atom": 24.75, "magnetic_order": "ferromagnetic", "kind_of_order_is_decided_in_this_method": null, "net_moment_μB_per_formula_unit": 8.0, "formation_energy_with_spin_orbit_eV_per_atom": -1.853, "band_gap_with_spin_orbit_eV": 0.41, "dimensions_of_bonding": 3, "is_polar": false, "nearest_neighbours_Å": {"Hf–S": 2.56, "Np–S": 2.78, "Na–S": 2.88}, "neighbours": {"Na": "6 S (2 at 2.88, 2 at 2.89 and 2 at 3.05 Å) [NaS₆ octahedron, angles 79 to 97°]", "Np": "6 S (2 at 2.78, 2 at 2.80 and 2 at 2.81 Å) [NpS₆ octahedron, angles 80 to 97°]", "Hf": "6 S (2 at 2.56 and 4 at 2.59 Å) [HfS₆ octahedron]", "S1": "1 Hf at 2.56 Å, 2 Np at 2.80 Å and 2 Na at 2.88 Å", "S2": "1 Hf at 2.59 Å, 2 Np at 2.78 and 2.81 Å and 2 Na at 2.89 and 3.05 Å"}, "shortest_distances_of_other_pairs_Å": {"Np–Np": 3.9, "Np–Hf": 3.96, "Na–Na": 3.97}, "lowest_mixture_of_other_formulas": [{"formula": "Na2HfS3", "space_group": "C2/m", "share_of_atoms": 0.545, "formation_energy_eV_per_atom": -1.72, "structure_is_by_analogy": true}, {"formula": "Np2S3", "space_group": "Pnma", "share_of_atoms": 0.455, "formation_energy_eV_per_atom": -2.181, "structure_is_from": "the Materials Project"}], "energy_above_that_mixture_meV_per_atom": 43}, "notes_on_the_results": {"notes": ["Through its 6 S, Na shares edges with 3 Na, 4 Np and 2 Hf, and corners with 4 Np and 2 Hf. Through its 6 S, Np shares edges with 4 Na, 3 Np and 3 Hf, and corners with 4 Na. Through its 6 S, Hf shares edges with 4 Na and 6 Np, and corners with 4 Na.", "The band gap is indirect, from Γ to the zone-boundary point k = (0, 1, 0). Both edges of the gap belong to the majority spin. The least direct gap within one spin lies at the zone-boundary point k = (0, 1, 0). r²SCAN puts the filled 5f levels of neptunium too high and the empty ones too low, so the real gap may be much wider than r²SCAN's. Here k is in the reciprocal axes of the conventional cell.", "A run with spin–orbit coupling can settle in several states, so it was started both afresh and from the saved density of a run without the coupling. The start from the density gives the values with the coupling, since it ended 39 meV per Np atom below the fresh start, which had a gap of 0.34 eV. These starts can't rule out a still lower state. Each run that read the density was on the DFT code, and its time includes a repeat of the run that saved it."]}, "run_times": {"relaxation_and_ground_state": ["The learned potential PET-OMat, first guess at the structure, which DFT may not use (11 atoms): 9 s on 4 vCPUs (AMD EPYC).", "r²SCAN single point, 6 runs (11 atoms, spin-polarised): from 54 s to 2.3 min (both of those: 45 k-points, light settings) on 4 vCPUs (Intel Xeon), summing to 7.7 min.", "r²SCAN single point, 15 runs (spin-polarised): from 9 s (22 atoms, 32 k-points, light settings) to 4.3 min (22 atoms, 90 k-points) on 16 vCPUs, summing to 15 min.", "r²SCAN relaxation (11 atoms, 84 k-points, spin-polarised, 6 steps): 56 s on 16 vCPUs (AMD EPYC).", "r²SCAN single point with band energies, 2 runs (11 atoms, 180 k-points, spin-polarised): 33 s (bands at 10 k-points) and 43 s (bands at 150 k-points) on 16 vCPUs (AMD EPYC).", "r²SCAN single point with band energies (11 atoms, 45 k-points, bands at 11 k-points, spin-polarised): 3.3 min on 4 vCPUs (Intel Xeon).", "r²SCAN+SOC single point with band energies, 2 runs (11 atoms, 45 k-points): 2.0 min (bands at 11 k-points) and 21 min (with a search for the band edges over many further k-points) on 16 vCPUs (Intel Xeon).", "r²SCAN+SOC single point with band energies, 2 runs (11 atoms, 45 k-points): 13 min (bands at 11 k-points) and 33 min (with a search for the band edges over many further k-points) on 4 vCPUs (Intel Xeon).", "Together these used 15 vCPU-hours."]}}